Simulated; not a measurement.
{"formula": "Ti6AuBi2", "space_group": "P-62m", "property": "a calculation that gave no result", "of": {"calculation": "the spins' linear response", "settings": {"transition": "Néel", "functional": "r2SCAN"}}, "method": {"name": "the spins' linear response, for the crystal as relaxed in r²SCAN", "program": "dft"}, "caution": "The crystal's structure or ground state is in some doubt; see the notes after the results.", "structure": {"cell": {"a": 7.415, "c": 3.645}, "sites": [["Ti", "3f", 0.3945, 0, 0], ["Ti", "3g", 0.7518, 0, 0.5], ["Au", "1a", 0, 0, 0], ["Bi", "2d", "1/3", "2/3", 0.5]], "relaxed_in": "r²SCAN", "starting_structure": "a calculated one from the Open Quantum Materials Database"}, "ground_state": {"method": "r²SCAN", "program": "dft", "energy_above_hull_meV_per_atom": 98, "magnetic_order": "antiferromagnetic", "kind_of_order_is_decided_in_this_method": false}, "notes_on_the_results": {"notes": ["The calculation in r²SCAN gave no ordering temperature. The response couldn't be completed, as happens where a moment dies on the finer mesh or the state is unstable, so there are no values.", "The remaining notes are on the crystal's structure and ground state.", "The magnetic order is undecided, since the lowest states are too close to rank with confidence. DFT often gives a metal weak moments that the real one lacks, so this one's may not be real.", "In its magnetic order, a distortion strains the crystal by up to 0.3%, which is averaged out in the structure that is given."]}, "run_times": {"this_calculation": ["r²SCAN single point (18 atoms, 48 k-points, spin-polarised, light settings): 52 s on 4 vCPUs (Intel Xeon).", "r²SCAN single point with exchange couplings, stopped by an error (18 atoms, 245 k-points, spin-polarised): 57 min on 16 vCPUs (Intel Xeon).", "Together these used 15 vCPU-hours."]}}